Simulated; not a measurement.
{"formula": "Pt3In2Sb", "space_group": "Cmcm", "property": "Bader charges", "method": {"name": "r²SCAN, with Bader's analysis of the density", "program": "our DFT code", "known_error": "In our tests on over 100 crystals, our DFT code's and VASP's mean charges of an element differed by 0.01 e in the median, and by about 0.3 e at most, in perchlorates, where our DFT code's match a calculation with all the electrons."}, "notes": ["A Bader charge is not an oxidation state: in a salt it's usually smaller, and in an alloy it also counts how the atoms share the space.", "Our own script averages the atoms' charges, and gives any maximum of the density on a bond between two like atoms of a non-metal or metalloid to those atoms.", "Electrons between the atoms, as in an electride, count as an atom's unless the density has a maximum there.", "The values leave out spin–orbit coupling."], "values": {"mean_charges_e": {"Pt": -0.84, "In": 0.88, "Sb": 0.75}, "mean_basin_volumes_Å3": {"Pt": 22.4, "In": 17.6, "Sb": 19.8}}, "structure": {"cell": {"a": 12.4, "b": 7.145, "c": 5.513}, "sites": [["Pt", "4a", 0, 0, 0], ["Pt", "8e", 0.3405, 0, 0], ["In", "8g", 0.1721, 0.1632, 0.25], ["Sb", "4c", 0, 0.6773, 0.25]], "relaxed_in": "r²SCAN", "starting_structure": "a calculated one from the Alexandria database"}, "ground_state": {"method": "r²SCAN", "program": "our DFT code", "energy_above_hull_meV_per_atom": 0, "magnetic_order": "none"}, "run_times": {"this_property": ["Our DFT code, r²SCAN single point with Bader charges (12 atoms, 360 k-points): 44 s on 4 vCPUs (AMD EPYC)."]}}